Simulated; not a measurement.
{"property": "core-level binding energies and their shifts (XPS)", "surface": "dried amorphous SiO₂, with strained, exposed Si and 1.4 free OH per nm²", "species": "MeCHO (acetaldehyde), after a reaction on the surface. Its O is bonded to 1 Si of the surface; 1 of its C is bonded to 1 O of the surface. It has gone into one of the slab's bonds. Within the slab 1 Si–O bond opened.", "structure_from": "r²SCAN+rVV10 in our DFT code relaxed it, after a search with a learned potential. That search was for the whole adsorbate and met this product on the way, so other products may lie lower, and the barrier to it wasn't calculated.", "series": ["Core levels of the products of the adsorption of aldehydes and ketones on dried amorphous SiO₂, with strained, exposed Si and 1.4 free OH per nm², changing the groups on the carbonyl", "Core levels of the products of the adsorption of MeCHO on amorphous SiO₂, changing how the surface is ended"], "slab": "The slab was cut from a glass that the learned potential PET-MAD-S 1.6 quenched from the melt, and that r²SCAN+rVV10 relaxed to zero stress. Its lower part is held, and the cut bonds there are capped with H or OH. That potential chose which silanols to condense, and annealed the top, and r²SCAN+rVV10 then chose among several forms. Here its cell has 59 O, 29 Si, 12 H and 2 C in all, on 1.45 nm², which makes 0.69 of the added species per nm². This is one patch of 1.5 nm² of one glass, whose sites differ from each other and from other patches'. It has strained small rings, and hollows about 5 Å deep. Its two silanols are a vicinal pair, with no hydrogen bond. One top Si is strongly flattened, and may be unusually reactive. The clean face is metastable, as a rearranged form of a slab of 95 atoms lies about 2.4 eV lower in r²SCAN+rVV10.", "definition": "A binding energy is the energy that takes one electron out of that atom's core shell, with the other electrons relaxed and the nuclei held, as in the main line of an X-ray photoelectron spectrum (XPS). It counts from the clean face's vacuum level, with the substrate's own lines held where they are on the clean face, as spectra are aligned in practice. A measured spectrum counts from the sample's Fermi level, and so lies several eV lower, so it's the distances between the lines here, the substrate's included, that compare with one. A shift is this line less the other, so that a positive one is a higher binding energy. Its initial-state part is the change in the depth of the shell's Kohn–Sham level without a hole, and its final-state part is the rest, which is negative where the hole is better screened. Satellites, multiplets and vibrations are left out.", "method": "Plane-wave PAW DFT in VASP 6.6.1, in r²SCAN, HSE06 and PBEsol, all on that one structure, with a cutoff of 450 eV, real-space projectors, Gaussian smearing of 0.05 eV, the Γ point, and the Coulomb kernel cut off across the vacuum. The PAW files are O, Si_GW, H and C. Each energy is the difference of two self-consistent total energies, with and without the hole (ΔSCF). The hole is spherical and has no spin, and the rest of the core is frozen. The runs have no spin. The electron leaves the slab. Our own classical correction turns the thin slab, with a hole in every cell, into a thick solid with one hole. It treats the hole as a charge in a layered dielectric (after Komsa and Pasquarello, Phys. Rev. Lett. 110, 095505, 2013), whose permittivity is the slab's own answer to a field in r²SCAN. With a hole the bands' fillings are held, with few or no empty bands, so VASP's warnings of too few bands and of their order are expected. The energy is minimised until a step gains under 3 meV, or for at most 16 steps (twice, if those still gain over 30), in PBEsol from the ground state's orbitals, and then in each other functional from the last one's. That aims at the state which grows out of the ground state, though where the hole pulls an empty level down, electrons can drift into it. Charges are Bader's, from critic2, and count the hole's own. They're only a rough guide to a shift, since a hole makes its atom's basin swell, and the border between two atoms of one element moves easily. So a species' gain of Bader electrons overstates what the hole draws from the slab, most of all where its atom is bonded to the surface. A bond here is a distance within about 0.4 Å of the sum of two covalent radii.", "scale": "The calculation gives only differences, so each functional is made to match one measured line of each element, which no shift depends on: O 1s at 539.9 eV in H2O gas (as given by Ozaki et al., 2016); C 1s at 290.84 eV in CH4 gas (as given by Wang and Chong, 2025); Si 2p3/2 at 107.1 eV in SiH4 gas (our estimate from the 107.3 eV that Ozaki et al., 2016 give for Si 2p, which we take for the doublet's centre).", "known_errors": "Our lab check was on OH, water and small molecules on oxides, half of them on TiO₂. r²SCAN missed 14 measured shifts between two lines of one element in one sample by 0.30 eV on average, or 11% of their mean size (HSE06 by 0.31 eV and PBEsol by 0.29 eV), and by 1.1 at most, and had the right sign in 14 of the 14 of 0.2 eV or more. It missed 4 distances between lines of unlike elements by 0.34 eV on average, or 0.16% (HSE06 by 0.26 eV and PBEsol by 0.53 eV), and by 0.5 at most. That met our own marks. It had no case like this one, with such a species on this sort of substrate, so these values' errors may be larger. On the molecules by which we chose the PAW files, r²SCAN's shifts differed on average from those of all-electron PySCF, whose whole core relaxes, by 0.03 eV for O (2%; 8 molecules; 0.05 eV in the final-state part alone), 0.05 eV for C (1%; 10 molecules; 0.03 eV in the final-state part alone) and 0.18 eV for Si (7%; 6 molecules; 0.11 eV in the final-state part alone). In tests on a few insulators and semiconductors, a line moved by 0.03 eV on average and 0.16 at most with the holes twice as far apart, at the same coverage (21 holes, in PBEsol); by 0.03 eV on average and 0.10 at most with a thicker slab (9 holes, in PBEsol); by 0.01 eV on average and 0.08 at most with a finer k-mesh (15 holes, in PBEsol); by 0.03 eV on average and 0.13 at most with a cutoff of 600 eV and exact projectors (9 holes, in r²SCAN). Between our thin slabs of one compound, the distance of the substrate's own lines from each other varies by up to about 0.4 eV (0.7 in SrTiO₃). No shift of a surface species from a free molecule was checked against measurements, and such a one also has the error of the face's vacuum level. The lines are for this coverage, and include the field of the species in the other cells. In three PBEsol tests outside metals, a quarter of the coverage moved a line by 0.14 to 0.37 eV, or 14 to 27% of the species' change to the vacuum level. A line also depends on its structure: bonds 0.02 Å shorter moved one molecule's Hf 4f by 0.22 eV.", "substrate": {"about": "Its own lines are of a hole on one atom near the clean slab's middle, which is only 5 Å under its outermost atoms, moved by their initial-state shifts to the mean of that element's atoms there.", "binding_energy_eV": {"Si 2p3/2": {"r²SCAN": 108.81, "HSE06": 108.85, "PBEsol": 108.57}, "O 1s": {"r²SCAN": 538.17, "HSE06": 538.16, "PBEsol": 538.18}}, "standard_deviation_of_those_atoms'_levels_in_r²SCAN_eV": {"Si": 0.18, "O": 0.16}, "electronic_permittivity_in_the_slab's_middle_in_r²SCAN": 2.3, "change_of_the_vacuum_level_from_the_clean_face's_in_r²SCAN_eV": -0.22}, "lines": [{"line": "O 1s", "atom": "O1", "which_is": "O in C2H4O, bonded to C, and to Si of the surface", "atoms_like_it_with_itself": 1, "bond_lengths_ang": {"C": [1.43], "surface Si": [1.63]}, "height_over_the_clean_face's_outermost_heavy_atom_ang": -1.7, "binding_energy_eV": {"r²SCAN": 537.97, "HSE06": 537.97, "PBEsol": 538.02}, "shifts": [{"from": "the substrate's own line", "eV": {"r²SCAN": -0.2, "HSE06": -0.19, "PBEsol": -0.16}, "initial-state_part_in_r²SCAN_eV": -0.02, "final-state_part_in_r²SCAN_eV": -0.18}, {"from": "free MeCHO's O bonded to C", "eV": {"r²SCAN": -0.48, "HSE06": -0.49, "PBEsol": -0.55}, "initial-state_part_in_r²SCAN_eV": 0.8, "final-state_part_in_r²SCAN_eV": -1.28}], "in_r²SCAN": {"bader_charge_without_and_with_the_hole_e": [-1.4, -0.79], "species'_gain_of_bader_electrons_with_the_hole": 0.26, "correction_for_the_hole's_images_already_included_eV": 2.17}}, {"line": "C 1s", "atom": "C2", "which_is": "C in C2H4O, bonded to H, O and C, and to O of the surface", "atoms_like_it_with_itself": 1, "bond_lengths_ang": {"H": [1.1], "O": [1.43], "C": [1.5], "surface O": [1.41]}, "height_over_the_clean_face's_outermost_heavy_atom_ang": -0.6, "binding_energy_eV": {"r²SCAN": 293.93, "HSE06": 294.03, "PBEsol": 293.85}, "shifts": [{"from": "free MeCHO's C bonded to H, O and C", "eV": {"r²SCAN": -0.14, "HSE06": -0.13, "PBEsol": -0.17}, "initial-state_part_in_r²SCAN_eV": 1.29, "final-state_part_in_r²SCAN_eV": -1.43}], "in_r²SCAN": {"bader_charge_without_and_with_the_hole_e": [1.07, -0.03], "species'_gain_of_bader_electrons_with_the_hole": 0.63, "correction_for_the_hole's_images_already_included_eV": 2.24}}, {"line": "C 1s", "atom": "C3", "which_is": "C in C2H4O, bonded to 3 H and C", "atoms_like_it_with_itself": 1, "bond_lengths_ang": {"H": [1.09, 1.09, 1.09], "C": [1.5]}, "height_over_the_clean_face's_outermost_heavy_atom_ang": 0.6, "binding_energy_eV": {"r²SCAN": 290.42, "HSE06": 290.45, "PBEsol": 290.41}, "shifts": [{"from": "free MeCHO's C bonded to 3 H and C", "eV": {"r²SCAN": -1.05, "HSE06": -1.05, "PBEsol": -1.07}, "initial-state_part_in_r²SCAN_eV": -0.13, "final-state_part_in_r²SCAN_eV": -0.92}], "in_r²SCAN": {"bader_charge_without_and_with_the_hole_e": [-0.05, -1.09], "species'_gain_of_bader_electrons_with_the_hole": 0.16, "correction_for_the_hole's_images_already_included_eV": 2.36}}, {"line": "Si 2p3/2", "atom": "Si4", "which_is": "surface Si bonded to 3 O, and to O of the species", "atoms_like_it_with_itself": 1, "bond_lengths_ang": {"O": [1.62, 1.62, 1.63], "species O": [1.63]}, "height_over_the_clean_face's_outermost_heavy_atom_ang": -3.1, "binding_energy_eV": {"r²SCAN": 108.69, "HSE06": 108.74, "PBEsol": 108.47}, "shifts": [{"from": "the substrate's own line", "eV": {"r²SCAN": -0.12, "HSE06": -0.11, "PBEsol": -0.1}, "initial-state_part_in_r²SCAN_eV": -0.15, "final-state_part_in_r²SCAN_eV": 0.03}], "in_r²SCAN": {"bader_charge_without_and_with_the_hole_e": [3.23, 3.48], "correction_for_the_hole's_images_already_included_eV": 2.08}}, {"line": "O 1s", "atom": "O5", "which_is": "surface O bonded to Si, and to C of the species", "atoms_like_it_with_itself": 1, "bond_lengths_ang": {"Si": [1.61], "species C": [1.41]}, "height_over_the_clean_face's_outermost_heavy_atom_ang": -0.2, "binding_energy_eV": {"r²SCAN": 538.13, "HSE06": 538.14, "PBEsol": 538.2}, "shifts": [{"from": "the substrate's own line", "eV": {"r²SCAN": -0.04, "HSE06": -0.02, "PBEsol": 0.02}, "initial-state_part_in_r²SCAN_eV": -0.11, "final-state_part_in_r²SCAN_eV": 0.07}], "in_r²SCAN": {"bader_charge_without_and_with_the_hole_e": [-1.38, -0.77], "correction_for_the_hole's_images_already_included_eV": 2.24}}], "agreement_of_the_functionals": {"shifts_whose_sign_they_agree_on": 5, "shifts_whose_sign_they_disagree_on": 0, "other_shifts_within_0.1_eV_of_zero_in_one_or_more": 1, "their_mean_span": "0.04 eV, or 12% of the shifts' mean size"}, "clean_face's_top_atoms'_binding_energies_in_r²SCAN_eV": ["O bonded to H and Si, 0.3 Å deep: 538.64", "Si bonded to 4 O, 1.1 Å deep: 109.34", "O bonded to 2 Si, 1.6 Å deep: 537.91"], "structure": {"about": "In Å, with z along the outward normal. The atoms with lines are numbered, and the rest of the species and the slab's nearest atoms follow.", "cell_ang": [[12.048, 0.0, 0.0], [-0.184, 12.041, 0.0], [0.0, 0.0, 22.0]], "atoms": ["O1 0.00 0.00 0.00", "C2 0.30 0.87 1.10", "C3 0.84 0.11 2.28", "Si4 0.85 -0.20 -1.38", "O5 -0.90 1.49 1.50", "H 0.17 -0.71 2.53", "H 0.92 0.80 3.12", "H 1.84 -0.28 2.07", "H 1.00 1.64 0.74", "Si -1.86 2.22 0.43", "O -0.13 -0.61 -2.59", "O 1.62 1.17 -1.74", "O 1.95 -1.38 -1.17", "O 3.76 -1.15 0.67", "O -0.85 2.68 -0.78", "O -3.22 1.29 0.29", "O -2.44 3.66 0.93", "O 1.30 -2.76 0.97", "Si 2.60 -2.19 0.09", "Si 3.13 1.66 -2.03", "Si -1.64 -1.08 -2.94", "O -2.68 -0.15 -2.10", "O 4.09 0.98 -0.93", "O -0.62 2.40 -3.32"]}, "run_times": ["the ground state of a slab in VASP, in PBEsol and then r²SCAN and then HSE06, with its answer to a field (102 atoms): 893 s on 16 vCPUs (AMD EPYC).", "a core hole of a slab in VASP, in PBEsol and then r²SCAN and then HSE06, 5 runs (102 atoms): 407 to 907 s each on 16 vCPUs (AMD EPYC, Intel Xeon)."]}